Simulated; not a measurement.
{"formula": "La4Ti9Si4O30", "space_group": "C2/m", "property": "Bader charges", "method": {"name": "r²SCAN+U (U = 1.4 eV on Ti), with Bader's analysis of the density", "program": "our DFT code", "known_error": "In our tests on over 100 crystals, our DFT code's and VASP's mean charges of an element differed by 0.01 e in the median, and by about 0.3 e at most, in perchlorates, where our DFT code's match a calculation with all the electrons."}, "notes": ["Sites are numbered by element in the order of the structure's list, and are given only where an element's atoms differ by 0.05 e or more.", "A Bader charge is not an oxidation state: in a salt it's usually smaller, and in an alloy it also counts how the atoms share the space.", "Our own script averages the atoms' charges, and gives any maximum of the density on a bond between two like atoms of a non-metal or metalloid to those atoms.", "Electrons between the atoms, as in an electride, count as an atom's unless the density has a maximum there.", "The remaining notes are on the crystal's structure and ground state.", "r²SCAN+U can choose the wrong magnetic order, or give one to a crystal that really has none.", "A U can give moments to a compound with one d electron that really has none, as it does the metal SrVO₃, and VO₂, whose ions really pair."], "caution": "The crystal's structure or ground state is in some doubt; see the notes after the results.", "values": {"mean_charges_e": {"La": 2.24, "Ti": 2.26, "Si": 3.33, "O": -1.42}, "charges_of_unlike_sites_e": {"Ti1": 2.13, "Ti2": 2.31, "Ti3": 2.3, "Ti4": 2.24, "O1": -1.28, "O2": -1.55, "O3": -1.24, "O4": -1.29, "O5": -1.59, "O6": -1.71, "O7": -1.23, "O8": -1.31, "O9": -1.58, "O10": -1.25, "O11": -1.56}, "mean_basin_volumes_Å3": {"La": 17.8, "Ti": 7.4, "Si": 2.7, "O": 13.5}}, "structure": {"cell": {"a": 13.599, "b": 5.757, "c": 15.194, "beta": 111.03}, "sites": [["La", "4i", 0.1081, 0, 0.815], ["La", "4i", 0.3888, 0, 0.8102], ["Ti", "2a", 0, 0, 0], ["Ti", "4i", 0.0953, 0, 0.3811], ["Ti", "4i", 0.4383, 0, 0.616], ["Ti", "8j", 0.1682, 0.2347, 0.6101], ["Si", "4i", 0.2407, 0, 0.1789], ["Si", "4i", 0.3689, 0, 0.0354], ["O", "4i", 0.0768, 0, 0.6339], ["O", "4i", 0.1158, 0, 0.1221], ["O", "4i", 0.2303, 0, 0.3804], ["O", "4i", 0.2798, 0, 0.6341], ["O", "4i", 0.2966, 0, 0.9265], ["O", "4i", 0.3039, 0, 0.1068], ["O", "4i", 0.4271, 0, 0.3851], ["O", "8j", 0.0382, 0.2511, 0.285], ["O", "8j", 0.0562, 0.2689, 0.9323], ["O", "8j", 0.1159, 0.2462, 0.4745], ["O", "8j", 0.2267, 0.2622, 0.76]], "relaxed_in": "r²SCAN+U (U = 1.4 eV on Ti)", "starting_structure": "a calculated one from the Materials Project"}, "ground_state": {"method": "r²SCAN+U", "program": "our DFT code", "energy_above_hull_meV_per_atom": 0, "magnetic_order": "ferromagnetic", "kind_of_order_is_decided_in_this_method": false}, "notes_on_the_results": {"notes": ["The remaining notes are on the crystal's structure and ground state.", "The magnetic order is undecided, since the lowest states are too close to rank with confidence.", "The ground state's Fermi level lies about 1.3 eV above a gap of about 1.8 eV, with 4 electrons between them for every 47 atoms.", "The crystal comes out as a metal with its U, which suits insulators: a U favours moments, and an order of charges or orbitals that would open a gap can be missed."]}, "run_times": {"this_property": ["Our DFT code, r²SCAN+U single point with Bader charges (47 atoms, 180 k-points, spin-polarised): 2.9 min on 16 vCPUs (AMD EPYC)."]}}